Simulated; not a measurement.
{"formula": "K3LuV2O8", "space_group": "P-3m1", "property": "phonon spectrum", "method": {"name": "harmonic phonons by finite displacements in r²SCAN", "program": "Our DFT code for the forces and phonopy 4.13 for the interpolation, with our own scripts for the force constants and sums", "known_error": "In our tests of r²SCAN, 11 of 136 crystals with a measured structure had an imaginary mode, and in 7 crystals whose lowest mode was at 20i to 73i cm⁻¹, VASP's lay within 9 cm⁻¹ of it."}, "notes": ["The force constants are from frozen waves at 4 distinct wavevectors, on a superlattice that is at least 11 Å across.", "The LO–TO splitting is from Born charges and ε∞ found by perturbation theory in our DFT code with r²SCAN.", "The optical frequencies at Γ are without the shift of the longitudinal modes.", "The zone's boundary is listed only where a wave doubles the cell.", "The dispersion's lines are in the reciprocal axes of the conventional cell, and run from Γ up to the wave that doubles the primitive cell. A point with * is interpolated, which is least sure for the lowest branches, and can make a real mode imaginary. At ζ = 0 the longitudinal modes have their shift for that direction.", "A negative frequency is an imaginary one.", "The remaining notes are on the crystal's structure and ground state.", "In a chromate or an alkali metal's vanadate, the gap in r²SCAN can be too wide, as four were by 15 to 23% in our tests."], "caution": "Some of these results are doubtful; see the notes after them.", "values": {"has_imaginary_modes": true, "most_imaginary_frequency_cm-1": -48, "most_imaginary_at": "A", "highest_frequency_cm-1": 1011, "optical_frequencies_at_gamma_cm-1": [35, 35, 42, 42, 92, 106, 106, 119, 129, 131, 131, 136, 137, 137, 148, 167, 167, 171, 171, 220, 221, 311, 311, 340, 340, 370, 380, 382, 382, 391, 391, 763, 763, 770, 770, 841, 906, 950, 967], "highest_longitudinal_frequency_at_gamma_cm-1": 1011, "frequencies_at_zone_boundary_cm-1": {"A": [-48, -48, 32, 32, 68, 68, 73, 92, 119, 119, 128, 130, 130, 136, 137, 137, 148, 148, 149, 160, 181, 181, 221, 237, 308, 308, 342, 342, 374, 377, 382, 382, 390, 390, 764, 764, 770, 770, 886, 905, 969, 1011], "M": [8, 37, 48, 66, 79, 97, 102, 111, 112, 113, 122, 131, 136, 139, 144, 149, 154, 169, 182, 184, 192, 197, 204, 216, 294, 317, 321, 324, 361, 375, 379, 383, 385, 415, 766, 773, 784, 857, 862, 935, 948, 951], "L": [20, 53, 56, 68, 78, 96, 96, 113, 120, 124, 126, 134, 135, 144, 160, 160, 164, 172, 175, 177, 180, 193, 200, 203, 295, 316, 320, 337, 352, 361, 370, 380, 391, 412, 765, 774, 789, 847, 861, 922, 958, 964]}, "dispersion_cm-1": {"(ζ, 0, 0)": {"ζ = 0": [0, 0, 0, 35, 42, 42, 45, 92, 106, 107, 119, 129, 131, 131, 136, 137, 143, 148, 167, 167, 171, 220, 221, 232, 311, 322, 340, 340, 370, 380, 382, 382, 391, 391, 763, 770, 770, 841, 902, 906, 950, 967], "ζ = 1/4*": [27, 34, 48, 54, 56, 82, 84, 97, 115, 122, 124, 127, 131, 133, 133, 135, 147, 160, 165, 175, 184, 198, 211, 234, 304, 320, 331, 334, 365, 377, 380, 386, 386, 401, 764, 772, 777, 847, 878, 927, 948, 960], "ζ = 1/2": [8, 37, 48, 66, 79, 97, 102, 111, 112, 113, 122, 131, 136, 139, 144, 149, 154, 169, 182, 184, 192, 197, 204, 216, 294, 317, 321, 324, 361, 375, 379, 383, 385, 415, 766, 773, 784, 857, 862, 935, 948, 951]}, "(ζ, ζ, 0)": {"ζ = 0": [0, 0, 0, 35, 42, 42, 45, 92, 106, 107, 119, 129, 131, 131, 136, 137, 143, 148, 167, 167, 171, 220, 221, 232, 311, 322, 340, 340, 370, 380, 382, 382, 391, 391, 763, 770, 770, 841, 902, 906, 950, 967], "ζ = 1/3*": [-21, 40, 40, 88, 88, 105, 111, 111, 118, 120, 120, 128, 130, 144, 144, 161, 166, 166, 174, 178, 186, 186, 211, 211, 300, 316, 316, 328, 361, 363, 363, 394, 394, 415, 772, 772, 783, 860, 860, 932, 948, 948], "ζ = 1/2": [8, 37, 48, 66, 79, 97, 102, 111, 112, 113, 122, 131, 136, 139, 144, 149, 154, 169, 182, 184, 192, 197, 204, 216, 294, 317, 321, 324, 361, 375, 379, 383, 385, 415, 766, 773, 784, 857, 862, 935, 948, 951]}, "(0, 0, ζ)": {"ζ = 0": [0, 0, 0, 35, 35, 42, 42, 92, 106, 106, 129, 129, 131, 131, 136, 137, 137, 152, 167, 167, 171, 171, 220, 266, 311, 311, 340, 340, 379, 380, 382, 382, 391, 391, 763, 763, 770, 770, 885, 906, 967, 1011], "ζ = 1/4*": [-35, -35, 22, 22, 49, 64, 64, 92, 110, 110, 131, 131, 131, 136, 137, 137, 139, 155, 156, 156, 178, 178, 217, 255, 310, 310, 341, 341, 377, 379, 382, 382, 390, 390, 763, 763, 770, 770, 885, 905, 968, 1011], "ζ = 1/2": [-48, -48, 32, 32, 68, 68, 73, 92, 119, 119, 128, 130, 130, 136, 137, 137, 148, 148, 149, 160, 181, 181, 221, 237, 308, 308, 342, 342, 374, 377, 382, 382, 390, 390, 764, 764, 770, 770, 886, 905, 969, 1011]}}, "density_of_states": {"bin_width_cm-1": 100, "percent_of_modes": [15, 37, 5, 21, 2, 0, 0, 7, 5, 7, 0], "percent_imaginary": 0.7}, "mean_frequency_cm-1": null, "zero_point_energy_meV_per_atom": null, "vibrational_entropy_J_per_K_mol_atoms": null, "isochoric_heat_capacity_J_per_K_mol_atoms": null}, "structure": {"cell": {"a": 5.866, "c": 7.486}, "sites": [["K", "1a", 0, 0, 0], ["K", "2d", "1/3", "2/3", 0.3179], ["Lu", "1b", 0, 0, 0.5], ["V", "2d", "1/3", "2/3", 0.7573], ["O", "2d", "1/3", "2/3", 0.9769], ["O", "6i", 0.1736, 0.8264, 0.6752]], "relaxed_in": "r²SCAN", "starting_structure": "a measured one from the Crystallography Open Database"}, "ground_state": {"method": "r²SCAN", "program": "our DFT code", "energy_above_hull_meV_per_atom": 0, "magnetic_order": "none"}, "notes_on_the_results": {"notes": ["There are imaginary modes at 1 of the 4 wavevectors that were calculated. The lowest calculated mode is 48i cm⁻¹ at A. It has 64% of its kinetic energy on O and 32% on K. K moves furthest. So the crystal would distort at 0 K, unless zero-point motion prevents it. Heat can make such a structure stable, which harmonic phonons can't show.", "The sums over the modes don't count as values, since they need every mode to be real. With every imaginary mode, which is 0.7% of all, taken as a real one of the same size, the sums over the zone give a mean frequency of 321 cm⁻¹, a zero-point energy of 59.8 meV per atom, and at 298 K an entropy of 27.1 and a heat capacity of 19.8 J/(K·mol of atoms). The lowest gap in the spectrum runs from 266 to 294 cm⁻¹."]}, "run_times": {"this_property": ["Our DFT code, r²SCAN single point, 15 runs (14 atoms, 4×4×4 k-mesh): 15 to 26 s each on 4 vCPUs (AMD EPYC), summing to 6.0 min.", "Our DFT code, r²SCAN single point, 34 runs (28 atoms, 32 k-points): 14 to 31 s each on 16 vCPUs, summing to 10 min.", "Our DFT code, r²SCAN DFPT permittivity and Born charges with their ground state (14 atoms, 48 k-points, further k-points of its own for the field's response): 10 s on 16 vCPUs (AMD EPYC).", "phonopy, phonon spectrum and thermal properties from given force constants (14 atoms): 4 s on 4 vCPUs (AMD EPYC).", "phonopy, phonon density of states from given force constants (14 atoms): 3 s on 4 vCPUs (AMD EPYC).", "phonopy, phonon dispersion from given force constants (14 atoms): 1 s on 4 vCPUs (AMD EPYC).", "Together these used 3.1 vCPU-hours."]}}